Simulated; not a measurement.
{"formula": "CuAlCr4S8", "space_group": "F-43m", "property": "band gap and magnetic moments under pressure", "method": {"name": "r²SCAN, from cells of slightly less and more volume with the shape and atoms relaxed, at 0 K", "program": "dft", "known_error": "In our tests of r²SCAN on nine mostly stiff crystals without moments, the gap's dE/d ln V was on average 1.0 eV from the measured one and its dE/dP 7 meV per GPa, though a soft crystal's error per GPa can be many times that, and those tests say nothing of a magnet's slopes."}, "notes": ["The remaining notes are on the crystal's structure and ground state.", "r²SCAN can choose the wrong magnetic order, or give one to a crystal that really has none."], "caution": "The crystal's structure or ground state is in some doubt; see the notes after the results.", "values": {"gap_slope_with_pressure_meV_per_GPa": -25.7, "gap_slope_with_log_volume_eV": 2.53, "least_direct_gap_slope_with_log_volume_eV": 2.45, "log_moment_slope_with_log_volume": 0.43, "hydrostatic_bulk_modulus_GPa": 98.4}, "structure": {"cell": {"a": 9.936}, "sites": [["Cu", "4a", 0, 0, 0], ["Al", "4c", 0.25, 0.25, 0.25], ["Cr", "16e", 0.6281, 0.6281, 0.6281], ["S", "16e", 0.3819, 0.3819, 0.3819], ["S", "16e", 0.8667, 0.8667, 0.8667]], "relaxed_in": "r²SCAN", "starting_structure": "a calculated one from the Materials Project"}, "ground_state": {"method": "r²SCAN", "program": "dft", "energy_above_hull_meV_per_atom": 0, "band_gap_eV": 1.33, "magnetic_order": "antiferromagnetic"}, "notes_on_the_results": {"notes": ["With 2% less and more volume (steps of 0.02 in ln V), and the shape and atoms relaxed, in the same magnetic order, the pressure changes by +2.06 and −1.88 GPa, which is a bulk modulus of 98.4 GPa.", "The r²SCAN gap changes by −54 meV when squeezed and by +47 meV when stretched, so dE/d ln V is 2.53 eV and dE/dP is −25.7 meV per GPa.", "The least direct gap changes by −52 meV when squeezed and by +46 meV when stretched, so its dE/d ln V is 2.45 eV and its dE/dP is −24.9 meV per GPa.", "The integral of the spin density's size, which is 0.96 μB per atom, changes by −0.85% when squeezed and by +0.86% when stretched, so d ln m/d ln V is 0.43.", "The remaining notes are on the crystal's structure and ground state.", "Without a U, the gap in r²SCAN of a compound with moments on an open d shell can be several times too narrow."]}, "run_times": {"this_property": ["r²SCAN relaxation in a fixed cell, 5 runs (28 atoms, 96 k-points, spin-polarised): from 30 s (1 step) to 82 s (4 steps) on 16 vCPUs (AMD EPYC), summing to 4.7 min.", "r²SCAN single point with band energies, 3 runs (28 atoms, 96 k-points, bands at 22 k-points, spin-polarised): 40 to 50 s each on 16 vCPUs (AMD EPYC), summing to 2.2 min.", "Together these used 1.8 vCPU-hours."]}}